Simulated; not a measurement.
{"formula": "Ge2SiSe6", "space_group": "C2/c", "property": "large polarons", "method": {"name": "r²SCAN+rVV10, by Fröhlich's model and Feynman's solution of it, from the band masses, the Born charges and the vibrations at Γ, with the response to a field in r²SCAN", "program": "dft", "known_error": "In our tests on six simple semiconductors and halides, the electrons' coupling lay within 20% of the value that follows from measurements in five (listed by Devreese, arXiv:cond-mat/0004497) and was half of it in CuCl (whose measured phonon we took from memory), and holes, edges of d or f bands and compounds of Pb, Bi or Po weren't tested."}, "notes": ["Spin–orbit coupling is left out. Where an edge is made of the levels of Se, other than s levels, it can change that carrier's mass severalfold, and the other values change with the mass.", "Masses are in electron masses, at the polar phonons' energy from each band edge, and α is the Fröhlich coupling. The model leaves out short-range forces, which can trap a carrier whatever its α.", "Here k is in the reciprocal vectors of the cell that is given.", "The remaining notes are on the crystal's structure and ground state.", "The gap in r²SCAN+rVV10 is typically 20 to 30% too narrow, by our tests."], "caution": "Some of these results are doubtful; see the notes after them.", "values": {"electron_frohlich_coupling": 0.71, "electron_polaron_binding_meV": 19, "electron_polaron_mass_m_e": 0.62, "hole_frohlich_coupling": 1.05, "hole_polaron_binding_meV": 28, "hole_polaron_mass_m_e": 1.5, "mean_longitudinal_polar_phonon_meV": 27}, "structure": {"cell": {"a": 13.059, "b": 13.3, "c": 6.125, "beta": 115.54}, "sites": [["Ge", "8f", 0.2129, 0.0855, 0.3694], ["Si", "4e", 0, 0.301, 0.25], ["Se", "8f", 0.0974, 0.4013, 0.5819], ["Se", "8f", 0.1134, 0.2216, 0.1092], ["Se", "8f", 0.1529, 0.0737, 0.6799]], "relaxed_in": "r²SCAN+rVV10", "starting_structure": "a calculated one from the Alexandria database"}, "ground_state": {"method": "r²SCAN+rVV10", "program": "dft", "energy_above_hull_meV_per_atom": 51, "magnetic_order": "none"}, "notes_on_the_results": {"notes": ["ε∞ is 7.00 and ε₀ is 9.69, and 1/ε∞ − 1/ε₀, as a mean over directions, is 0.0391. The longitudinal polar modes that screen most lie between 10 and 49 meV. One mean stands for them only roughly.", "Electrons, at the zone-boundary point k = (0, 1, 0): the conductivity mass is 0.53, and α uses ⟨√m⟩² = 0.63. Summed over the polar modes, α is 0.71, and with a mean phonon of 27 meV the length √(ħ/2mω) is 15.1 Å. The polaron is bound by 19.2 meV, and its mass is 0.62. With the band's anisotropy, the coupling is taken to add to the polaron's mass as α = 0.88 would in a round band. By direction and band, the masses run from about 0.33 to 2.9 or more, so one mass stands for them only roughly.", "Holes, at the zone-boundary point k = (0, 1, 0): the conductivity mass is 1.2, and α uses ⟨√m⟩² = 1.3. Summed over the polar modes, α is 1.05, and with a mean phonon of 27 meV the length √(ħ/2mω) is 10.4 Å. The polaron is bound by 28.5 meV, and its mass is 1.5. By direction and band, the masses run from about 0.92 to 2.9 or more, so one mass stands for them only roughly. Another valley at a point near k = (0.69, 0, −0.42), 0.08 eV further from the gap, is left out.", "With so narrow a calculated gap, ε∞ and a light band's mass can be far off, and the polarons' values with them."]}, "run_times": {"this_property": ["r²SCAN+rVV10 finite-difference Γ-point phonons with their ground state (18 atoms, 45 k-points): 14 s on one H100 GPU.", "r²SCAN DFPT permittivity and Born charges with their ground state (18 atoms, 45 k-points, further k-points of its own for the field's response): 2.8 min on 4 vCPUs (AMD EPYC 9R45).", "r²SCAN+rVV10 single point with band energies, 5 runs (18 atoms, 24 k-points): from 21 s (bands at 18 k-points) to 82 s (bands at 105 k-points) on 4 vCPUs, summing to 3.6 min.", "Together these used 26 vCPU-minutes and 14 s of an H100."]}}